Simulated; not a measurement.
{"formula": "Ba3RhO5", "space_group": "P4/mbm", "property": "magnetic ordering temperature, exchange couplings and magnons", "method": {"name": "r²SCAN fit to collinear orders' energies, with a classical Monte Carlo", "program": "The DFT code and UppASD 6.0.2", "known_error": "On insulators in our tests, it came within a quarter of the measured ordering temperature for 8 of 17, and was mostly too high."}, "notes": ["The couplings are from the energies of collinear orders, with the relaxed crystal held. 13 runs were made, in cells of up to 36 atoms. The k-meshes have 27 to 54 points.", "The magnons are from linear spin-wave theory without anisotropy.", "The Curie–Weiss temperature is much rougher than an ordering temperature, and can have the wrong sign where couplings compete.", "A coupling's neighbours are the number of such pairs that an atom of its first site has, on average.", "With the same couplings, quantum spins S would have mean-field and Curie–Weiss temperatures (S + 1)/S times as large as these classical ones.", "The remaining notes are on the crystal's structure and ground state.", "r²SCAN can choose the wrong magnetic order, or give one to a crystal that really has none."], "caution": "Some of these results are doubtful; see the notes after them.", "values": {"curie_temperature_K": 39, "mean_field_temperature_K": 50, "curie_weiss_temperature_K": 50, "model_keeps_the_order": true, "magnon_bandwidth_meV": 17, "spin_wave_stiffness_meV_Å2": 55, "exchange_stiffness_pJ_per_m": 0.41, "mean_spins_with_what_they_induce_μB": {"Rh": 3.0}, "chief_couplings": [{"pair": "Rh–Rh", "distance_Å": 5.09, "neighbours": 4, "J_meV": 2.15}, {"pair": "Rh–Rh", "distance_Å": 8.03, "neighbours": 8, "J_meV": 0.53}]}, "structure": {"cell": {"a": 7.203, "c": 6.214}, "sites": [["Ba", "2a", 0, 0, 0], ["Ba", "4h", 0.1747, 0.6747, 0.5], ["Rh", "2d", 0, 0.5, 0], ["O", "2b", 0, 0, 0.5], ["O", "8k", 0.3668, 0.8668, 0.2126]], "relaxed_in": "r²SCAN", "starting_structure": "a calculated one from the Alexandria database"}, "ground_state": {"method": "r²SCAN", "program": "dft", "energy_above_hull_meV_per_atom": 74, "magnetic_order": "ferromagnetic"}, "notes_on_the_results": {"notes": ["They are fitted to E = −Σ J e·e over pairs of unit vectors, so a positive J favours parallel spins. There are 4 couplings, out to 8.0 Å, which take in those of longer bonds. Of the couplings, 2 are too small to tell from none, and taken as none. The fit misses the energies by 0.28 meV per spin, where those energies span 13 meV per spin. So large a misfit could hide weak couplings that matter, so the results are rough.", "All of one atom's couplings add up to: Rh +12.8 meV.", "In the model this order is stable against every small turn, so no spiral, canting or other order lies lower.", "The remaining notes are on the crystal's structure and ground state.", "Without a U, the gap in r²SCAN of a compound with moments on an open d shell can be several times too narrow.", "The ground state leaves out spin–orbit coupling, which is strong on Rh, and can change or remove the moments, and with them the order and any gap."]}, "run_times": {"this_property": ["r²SCAN single point, 2 runs (18 atoms, 54 k-points, spin-polarised): 33 to 54 s each on 4 vCPUs (Intel Xeon).", "r²SCAN single point, 11 runs (36 atoms, spin-polarised): from 7 s (3×3×3 k-mesh) to 30 s (36 k-points) on 16 vCPUs, summing to 3.1 min.", "UppASD, classical Heisenberg Monte Carlo temperature scan with the model's ground state and spin waves (2 spins and 12 couplings per cell, supercells of some thousands of spins): 17 s on 16 vCPUs (Intel Xeon).", "Together these used 59 vCPU-minutes."]}}